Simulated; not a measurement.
{"formula": "La2IrAuC", "space_group": "P4/mmm", "property": "Bader charges", "method": {"name": "r²SCAN, with Bader's analysis of the density", "program": "our DFT code", "known_error": "In our tests on over 100 crystals, our DFT code's and VASP's mean charges of an element differed by 0.01 e in the median, and by about 0.3 e at most, in perchlorates, where our DFT code's match a calculation with all the electrons."}, "notes": ["A Bader charge is not an oxidation state: in a salt it's usually smaller, and in an alloy it also counts how the atoms share the space.", "Our own script averages the atoms' charges, and gives any maximum of the density on a bond between two like atoms of a non-metal or metalloid to those atoms.", "Electrons between the atoms, as in an electride, count as an atom's unless the density has a maximum there.", "The values leave out spin–orbit coupling."], "values": {"mean_charges_e": {"La": 1.63, "Ir": -0.67, "Au": -1.28, "C": -1.31}, "mean_basin_volumes_Å3": {"La": 21.6, "Ir": 25.4, "Au": 31.2, "C": 11.8}}, "structure": {"cell": {"a": 5.382, "c": 3.853}, "sites": [["La", "2e", 0, 0.5, 0.5], ["Ir", "1a", 0, 0, 0], ["Au", "1c", 0.5, 0.5, 0], ["C", "1b", 0, 0, 0.5]], "relaxed_in": "r²SCAN", "starting_structure": "a calculated one from the Alexandria database"}, "ground_state": {"method": "r²SCAN", "program": "our DFT code", "energy_above_hull_meV_per_atom": 0, "magnetic_order": "none"}, "run_times": {"this_property": ["Our DFT code, r²SCAN single point with Bader charges (5 atoms, 784 k-points): 15 s on 4 vCPUs (AMD EPYC)."]}}